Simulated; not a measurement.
{"formula": "ZrO(SeO4)", "space_group": "C2/c", "property": "infrared spectrum", "method": {"name": "r²SCAN, from the harmonic vibrations at Γ and the Born charges", "program": "dft", "known_error": "In our tests of r²SCAN on 200 measured infrared and Raman lines of 41 crystals, half of the frequencies were within 1.6% and nine in ten within 7%, soft ones worst, but no intensity was compared with a measurement."}, "notes": ["By symmetry, the optical modes are 8Ag + 10Bg, seen in Raman spectra alone; and 10Au + 11Bu, seen in infrared spectra alone.", "The lines are at their harmonic, transverse frequencies. Stability away from Γ wasn't calculated. Only some are described one by one, mostly the strongest. Intensities are areas, averaged over directions and for a mole of the formula as it's written. A relative one has the largest as 100, and is null where symmetry forbids the line. Brackets give the direction of the field that is absorbed. Only the main shares of the kinetic energy are given. A line with no motion named may still stretch bonds.", "The remaining notes are on the crystal's structure and ground state.", "The gap in r²SCAN is typically 20 to 30% too narrow, by our tests."], "caution": "Some of these results are doubtful; see the notes after them.", "values": {"infrared_active_lines": 21, "strongest_line_cm-1": 397, "its_intensity_km_per_mol": 2560, "total_intensity_km_per_mol": 7935, "highest_polar_longitudinal_frequency_cm-1": 1004, "lines": [{"frequency_cm-1": 44, "symmetry": "Bu (⊥ b)", "relative_intensity": 9, "raman_active": false, "kinetic_energy": "O 90%"}, {"frequency_cm-1": 149, "symmetry": "Bu (⊥ b)", "relative_intensity": 19, "raman_active": false, "kinetic_energy": "Zr 54%, O 38%"}, {"frequency_cm-1": 167, "symmetry": "Bu (⊥ b)", "relative_intensity": 12, "raman_active": false, "kinetic_energy": "Zr 53%, O 44%"}, {"frequency_cm-1": 278, "symmetry": "Bu (⊥ b)", "relative_intensity": 12, "raman_active": false, "kinetic_energy": "O 83%, Zr 15%", "motion": "stretches Zr–O"}, {"frequency_cm-1": 397, "symmetry": "Bu (⊥ b)", "relative_intensity": 100, "raman_active": false, "kinetic_energy": "O 83%", "motion": "stretches Zr–O"}, {"frequency_cm-1": 449, "symmetry": "Bu (⊥ b)", "relative_intensity": 12, "raman_active": false, "kinetic_energy": "O 78%, Se 16%", "motion": "bends SeO₄ groups"}, {"frequency_cm-1": 831, "symmetry": "Bu (⊥ b)", "relative_intensity": 22, "raman_active": false, "kinetic_energy": "O 81%, Se 19%", "motion": "stretches Se–O antisymmetrically"}, {"frequency_cm-1": 839, "symmetry": "Au (∥ b)", "relative_intensity": 35, "raman_active": false, "kinetic_energy": "O 83%, Se 17%", "motion": "stretches Se–O antisymmetrically"}, {"frequency_cm-1": 893, "symmetry": "Bu (⊥ b)", "relative_intensity": 46, "raman_active": false, "kinetic_energy": "O 80%, Se 20%", "motion": "stretches Se–O antisymmetrically"}, {"frequency_cm-1": 973, "symmetry": "Bg", "relative_intensity": null, "raman_active": true, "kinetic_energy": "O 86%", "motion": "stretches Se–O antisymmetrically"}], "all_absorbing_lines_cm-1": [44, 78, 83, 130, 149, 167, 167, 218, 249, 278, 312, 374, 388, 397, 424, 447, 449, 831, 839, 893, 926], "their_relative_intensities": [9, 4, 3, 2, 19, 12, 3, 7, 7, 12, 0, 4, 7, 100, 2, 0, 12, 22, 35, 46, 3]}, "structure": {"cell": {"a": 7.976, "b": 7.741, "c": 7.705, "beta": 119.19}, "sites": [["Zr", "4a", 0, 0, 0], ["Se", "4e", 0, 0.3872, 0.25], ["O", "4e", 0, 0.9394, 0.25], ["O", "8f", -0.0093, 0.2697, 0.067], ["O", "8f", 0.1888, 0.5109, 0.3402]], "relaxed_in": "r²SCAN", "starting_structure": "a calculated one from the Alexandria database"}, "ground_state": {"method": "r²SCAN", "program": "dft", "energy_above_hull_meV_per_atom": 65, "magnetic_order": "none"}, "notes_on_the_results": {"notes": ["The Born charges, as means over directions and each element's atoms, are 6.06 for Zr, 4.02 for Se and −2.02 for O.", "The polar mode at 44 cm⁻¹ is so soft that a small error in the forces would move it far."]}, "run_times": {"this_property": ["r²SCAN DFPT Γ-point phonons, permittivity and Born charges with their ground state (14 atoms, 45 k-points, 96-point k-mesh for the field's response in a reduced basis): 9.7 min on 16 vCPUs (AMD EPYC)."]}}